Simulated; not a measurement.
{"formula": "Si3PH9", "space_group": "P2_1/c", "property": "band gap", "method": {"name": "HSE06, without phonons or spin–orbit coupling, but for the values that name the coupling", "program": "dft", "known_error": "In our tests on crystals of molecules or rare-gas atoms, HSE06's gap was 2 to 4.6 eV narrower than our G₀W₀'s and 3.8 narrower than one measured band gap, though 0.3 above one edge of absorption."}, "notes": ["HSE06's band edges were sought on its k-mesh, at points where the ground state's bands lie at or near their edges, and where its own levels pointed to a narrower gap. So a place that symmetry doesn't fix is usually taken from those bands, and is only rough.", "Coordinates of k are in the reciprocal axes of the conventional cell."], "values": {"band_gap_eV": 5.08, "gap_type": "indirect", "valence_top_at": "zone-boundary point k = (0.5, 0, 0)", "conduction_bottom_at": "near k = (0, 0.17, 0)", "least_direct_gap_eV": 5.15, "least_direct_gap_at": "zone-boundary point k = (0.5, 0, 0)", "band_gap_with_spin_orbit_eV": 5.08}, "structure": {"cell": {"a": 5.958, "b": 12.574, "c": 9.425, "beta": 93.57}, "sites": [["Si", "4e", 0.1026, 0.1142, 0.3361], ["Si", "4e", 0.2934, 0.7189, 0.3808], ["Si", "4e", 0.3038, 0.0437, 0.8014], ["P", "4e", 0.2761, 0.6131, 0.1874], ["H", "4e", 0.143, 0.0529, 0.9154], ["H", "4e", 0.1543, 0.6768, 0.4937], ["H", "4e", 0.1746, 0.2138, 0.4098], ["H", "4e", 0.1823, 0.0207, 0.4215], ["H", "4e", 0.1999, 0.11, 0.1947], ["H", "4e", 0.2067, 0.6752, 0.8335], ["H", "4e", 0.2567, 0.1294, 0.6953], ["H", "4e", 0.4631, 0.556, 0.6352], ["H", "4e", 0.469, 0.2275, 0.0642]], "relaxed_in": "r²SCAN+rVV10", "starting_structure": "a calculated one from the Materials Project"}, "ground_state": {"method": "r²SCAN+rVV10", "program": "dft", "energy_above_hull_meV_per_atom": 8, "band_gap_eV": 4.4, "magnetic_order": "none"}, "notes_on_the_results": {"notes": ["Spin–orbit coupling doesn't change the gap in r²SCAN on this structure, and so is taken not to change HSE06's."]}, "run_times": {"this_property": ["HSE06 single point with band energies (52 atoms, 8 k-points, bands at 6 k-points): 16 s on 32 vCPUs (AMD EPYC).", "r²SCAN single point, 2 runs (52 atoms): 7 s (20 k-points) and 12 s (60 k-points) on 16 vCPUs (AMD EPYC).", "r²SCAN single point with band energies, 3 runs (52 atoms, 20 k-points): from 8 s (bands at 10 k-points) to 18 s (bands at 64 k-points) on 16 vCPUs (AMD EPYC), summing to 38 s.", "r²SCAN+SOC single point with band energies (52 atoms, 20 k-points, with a search for the band edges over many further k-points): 30 s on 16 vCPUs (AMD EPYC).", "Together these used 32 vCPU-minutes.", "Of these, the runs added for a study of the band edges with spin–orbit coupling (methods run: r²SCAN, r²SCAN+SOC) used 23 vCPU-minutes.", "A calculation may also rest on runs that weren't added for it."]}}